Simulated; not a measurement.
{"formula": "Ag4HfSe4", "space_group": "I-42m", "property": "effective masses", "method": {"name": "r²SCAN+rVV10 without spin–orbit coupling or phonons, as the bare bands' conductivity masses, averaged over each edge's carriers at 300 K", "program": "The DFT code and BoltzTraP2 26.3.1", "known_error": "In our tests against HSE06 with spin–orbit coupling, r²SCAN's mean masses were 8% off for the electrons of 12 semiconductors and 13% off for the holes of nine, which were mostly too light."}, "notes": ["A carrier's mass is the harmonic mean over directions.", "The distance to the next band is the least at one k-point, among the states within 0.1 eV of the edge.", "Coordinates of k are in the reciprocal axes of the conventional cell.", "The remaining notes are on the crystal's structure and ground state.", "r²SCAN+rVV10 puts Cu's and Ag's filled d levels too high, so such a compound's gap is typically 0.6 to 1.1 eV too narrow, and can close."], "structure": {"cell": {"a": 6.243, "c": 11.747}, "sites": [["Ag", "4c", 0, 0.5, 0], ["Ag", "4e", 0, 0, 0.2668], ["Hf", "2a", 0, 0, 0], ["Se", "8i", 0.2349, 0.2349, 0.125]], "relaxed_in": "r²SCAN+rVV10", "starting_structure": "a calculated one from the Alexandria database"}, "values": {"electron_mass_mₑ": 0.28, "electron_masses_by_direction_mₑ": {"in the ab plane": 0.27, "along c": 0.32}, "electron_density_of_states_mass_mₑ": 0.28, "effective_density_of_conduction_states_at_300_K_per_cm3": 3.7e+18, "conduction_bottom_at": "Γ", "distance_to_the_next_conduction_band_eV": 1.38, "hole_mass_mₑ": 1.6, "hole_masses_by_direction_mₑ": {"in the ab plane": 1.1, "along c": 14}, "hole_density_of_states_mass_mₑ": 4.3, "effective_density_of_valence_states_at_300_K_per_cm3": 2.3e+20, "valence_top_at": "near k = (0.48, 0.48, 0)", "distance_to_the_next_valence_band_eV": 0.03}, "ground_state": {"method": "r²SCAN+rVV10", "program": "dft", "energy_above_hull_meV_per_atom": 95, "magnetic_order": "none"}, "run_times": {"this_property": ["r²SCAN+rVV10 single point with band energies, 2 runs (9 atoms, 36 k-points): 10 s (bands at 1 k-point) and 19 s (bands at 30 k-points) on 4 vCPUs (AMD EPYC).", "r²SCAN+rVV10 single point with band energies, 5 runs (9 atoms, 36 k-points): from 13 s (bands at 115 k-points) to 26 s (bands at 320 k-points) on 16 vCPUs (AMD EPYC), summing to 1.7 min.", "BoltzTraP2, band interpolation and Boltzmann transport (9 atoms, 4 bands, 533 irreducible k-points): 16 s on 4 vCPUs (AMD EPYC).", "Together these used 30 vCPU-minutes."]}}